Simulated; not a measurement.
{"formula": "La4Ir2Sn", "space_group": "Cmcm", "property": "Bader charges", "method": {"name": "r²SCAN, with Bader's analysis of the density", "program": "our DFT code", "known_error": "In our tests on over 100 crystals, our DFT code's and VASP's mean charges of an element differed by 0.01 e in the median, and by about 0.3 e at most, in perchlorates, where our DFT code's match a calculation with all the electrons."}, "notes": ["Sites are numbered by element in the order of the structure's list, and are given only where an element's atoms differ by 0.05 e or more.", "A Bader charge is not an oxidation state: in a salt it's usually smaller, and in an alloy it also counts how the atoms share the space.", "Our own script averages the atoms' charges, and gives any maximum of the density on a bond between two like atoms of a non-metal or metalloid to those atoms.", "Electrons between the atoms, as in an electride, count as an atom's unless the density has a maximum there.", "The values leave out spin–orbit coupling."], "values": {"mean_charges_e": {"La": 1.35, "Ir": -1.83, "Sn": -1.71}, "charges_of_unlike_sites_e": {"La1": 1.45, "La2": 1.27, "La3": 1.33}, "mean_basin_volumes_Å3": {"La": 25.4, "Ir": 33.7, "Sn": 44.8}}, "structure": {"cell": {"a": 4.427, "b": 13.763, "c": 14.048}, "sites": [["La", "4a", 0, 0, 0], ["La", "4c", 0, 0.4419, 0.25], ["La", "8f", 0, 0.2721, 0.6084], ["Ir", "8f", 0, 0.3707, 0.0627], ["Sn", "4c", 0, 0.1139, 0.25]], "relaxed_in": "r²SCAN", "starting_structure": "a calculated one from the Alexandria database"}, "ground_state": {"method": "r²SCAN", "program": "our DFT code", "energy_above_hull_meV_per_atom": 43, "magnetic_order": "none"}, "run_times": {"this_property": ["Our DFT code, r²SCAN single point with Bader charges (14 atoms, 216 k-points): 23 s on 16 vCPUs (AMD EPYC)."]}}